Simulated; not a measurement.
{"formula": "Sr3PtP4", "space_group": "Immm", "property": "electric field gradients and quadrupole couplings", "method": {"name": "r²SCAN", "program": "dft", "known_error": "In our tests on 74 crystals, 83 quadrupole couplings of various elements lay typically 10% from the measured ones, and within 25% four times in five, though small ones can be far off."}, "notes": ["The gradients are for atoms at rest. Vzz is the tensor's principal value of largest size. A coupling is the size of eQVzz/h, for the isotope's tabulated quadrupole moment Q (Stone, IAEA, INDC(NDS)-0833, 2021). A site's number counts its element's sites in the structure's order.", "Spin–orbit coupling is left out, which can move the gradients at and beside Pt. In our tests it moved some heavy elements' by next to nothing, and Bi's in Bi₂Se₃ by over half."], "caution": "Some of these results are doubtful; see the notes after them.", "values": {"sites": {"Sr1": {"Vzz_1e21_V_per_m2": -2.89, "asymmetry": 0.83, "Vzz_axis": "along a", "isotope": "87Sr", "quadrupole_coupling_size_MHz": 21.3, "highest_NQR_line_MHz": 3.34}, "Sr2": {"Vzz_1e21_V_per_m2": 1.52, "asymmetry": 0.53, "Vzz_axis": "along c", "isotope": "87Sr", "quadrupole_coupling_size_MHz": 11.2, "highest_NQR_line_MHz": 1.83}, "Pt": {"Vzz_1e21_V_per_m2": null}, "P": {"Vzz_1e21_V_per_m2": 9.48, "asymmetry": 0.72}}}, "structure": {"cell": {"a": 4.704, "b": 5.466, "c": 15.168}, "sites": [["Sr", "2a", 0, 0, 0], ["Sr", "4j", 0.5, 0, 0.3105], ["Pt", "2c", 0.5, 0.5, 0], ["P", "8l", 0, 0.2945, 0.3819]], "relaxed_in": "r²SCAN", "starting_structure": "a calculated one from the Alexandria database"}, "ground_state": {"method": "r²SCAN", "program": "dft", "energy_above_hull_meV_per_atom": 48, "magnetic_order": "none"}, "notes_on_the_results": {"notes": ["In 10²¹ V/m², Vzz comes out as +4.35 (asymmetry 0.07) at Pt. That isn't given as a value, since it's what is left of large parts that cancel, on which our codes have disagreed.", "At P, a coarser mesh of k-points may change the gradient by up to a quarter, or by 0.04 × 10²¹ V/m² where it is small.", "Where the asymmetry is near 1, Vzz's sign and axis say little."]}, "run_times": {"this_property": ["r²SCAN single point with electric field gradients, 2 runs (8 atoms): 9 s (972 k-points) and 20 s (2,304 k-points) on 16 vCPUs (AMD EPYC)."]}}